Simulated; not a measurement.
{"material": "monolayer SnS on Al(111)", "family": "contacts to monolayer semiconductors", "design": {"channel": "SnS", "contact": "Al", "face": null}, "system": "monolayer SnS on Al(111)", "channel": "SnS", "contact": "Al", "contact_structure": "fcc", "contact_face": "(111)", "method": "One unstrained sheet on a slab of the contact, relaxed in r²SCAN+rVV10 by our DFT code, with 0.1 eV of Gaussian smearing, from a structure that the learned potential PET-MAD had chosen and relaxed. The free sheet's HSE06 band edges, with spin–orbit shifts from r²SCAN in VASP, are placed by the electrostatic potential at the sheet's innermost atoms. The values are the cells' weighted mean.", "check_against_measurements": {"summary": "Against published spectra of 18 monolayers on clean conductors (such as those of Bruix et al.), hole barriers were 0.20 eV off (root mean square, and 0.64 at worst), and the change from one channel to another 0.13 eV off, while three monolayer transistors' electron barriers (Xing et al. and Liu et al.) were 0.16 to 0.63 eV under the calculated ones. The change from one contact to another is much less sure: in those spectra it was 0.23 eV off, no better than predicting no change (0.20), and in devices, mostly of thicker flakes that were calculated as one sheet, it was 0.34 eV off against 0.42, a gain that rests on one laboratory's series, with only 5 of 14 large calculated changes measured at half their size or more. One more measured contact gave no result, as its relaxation didn't settle. A later comparison, with one spectrum each of MoSSe, WSSe, PtTe₂, phosphorene, arsenene and PbI₂ (such as that of Sakano et al.), was worse: their hole barriers were 0.38 eV off (0.73 for phosphorene), and a change of channel 0.41 eV, against 0.73 for predicting none. Beyond those, only the dichalcogenides of Mo and W, PtSe₂, InSe and GaSe were compared. The other properties, the metallic compounds and most of the other contacts weren't.", "properties": {"electron barrier": {"bar": "missed, with an error of 0.23 eV in a change of contact in spectra, against 0.20 for predicting no change, though it met the bar in devices and, over all the spectra, for a change of channel", "least_change_taken_as_resolved": "0.45 eV"}, "hole barrier": {"bar": "missed, with an error of 0.23 eV in a change of contact in spectra, against 0.20 for predicting no change, though it met the bar in devices and, over all the spectra, for a change of channel", "least_change_taken_as_resolved": "0.45 eV"}}, "failed": {"a barrier's change between two contacts, against spectra": "an error in a change of 0.23 eV, against a bar of 0.40 and 0.20 for predicting no change, though it beat that against devices"}}, "limits": "This is an ideal, clean and static contact to an undoped sheet, unlike a metal that is evaporated straight onto one. The free sheet's edges are moved rigidly, which leaves out the contact's screening of the gap and the mixing of their states. Barriers read from transistors can be far lower. Only pure Fe, Co and Ni have spin, and no charge density wave is looked for, though a contact's free top layer can relax into one. The sheet can shift one thin slab's work function by up to about 0.3 eV.", "definitions": "The electron barrier is the sheet's conduction edge less the Fermi level, and the hole barrier the Fermi level less its valence edge. The spacing is between the two facing planes of atoms. The work of separation parts the two without letting either relax.", "free_sheet": {"structure": "puckered", "lattice_A": [3.959, 4.351], "ionisation_energy_eV": 5.134, "electron_affinity_eV": 2.996}, "values": {"electron_barrier_eV": 0.838, "hole_barrier_eV": 1.3, "work_function_of_slab_underside_eV": 4.131, "vacuum_level_change_on_adding_sheet_eV": -0.142, "rigid_work_of_separation_J_per_m2": 0.542, "spacing_between_outer_planes_A": 3.026}, "cells": [{"contact_thickness": "4 planes", "contact_strains": [0.0284, -0.0274], "area_A2": 103.35, "weight": 0.5, "values": {"electron_barrier_eV": 0.822, "hole_barrier_eV": 1.316, "work_function_of_slab_underside_eV": 4.092, "vacuum_level_change_on_adding_sheet_eV": -0.109, "rigid_work_of_separation_J_per_m2": 0.564, "spacing_between_outer_planes_A": 3.019}, "largest_force_eV_per_A": 0.017, "structure_from_learned_potential": {"cell_A": [[0.0, 8.701, 0.0], [-11.878, -4.351, 0.0], [0.0, 0.0, 26.839]], "symbols": ["Sn", "Sn", "S", "S", "Sn", "Sn", "S", "S", "Sn", "Sn", "S", "S", "Sn", "Sn", "S", "S", "Sn", "Sn", "S", "S", "Sn", "Sn", "S", "S", "Al", "Al", "Al", "Al", "Al", "Al", "Al", "Al", "Al", "Al", "Al", "Al", "Al", "Al", "Al", "Al", "Al", "Al", "Al", "Al", "Al", "Al", "Al", "Al", "Al", "Al", "Al", "Al", "Al", "Al", "Al", "Al", "Al", "Al", "Al", "Al", "Al", "Al", "Al", "Al", "Al", "Al", "Al", "Al", "Al", "Al", "Al", "Al", "Al", "Al", "Al", "Al", "Al", "Al", "Al", "Al", "Al", "Al", "Al", "Al"], "positions_A": [[-8.288, 7.432, 16.85], [-6.328, 9.571, 19.777], [-8.297, 7.802, 19.466], [-6.38, 9.991, 17.19], [-8.33, 11.777, 16.839], [-6.346, 13.894, 19.839], [-8.327, 12.153, 19.456], [-6.342, 14.243, 17.254], [-4.384, 7.304, 16.752], [-2.372, 9.532, 19.62], [-4.343, 7.812, 19.347], [-2.377, 10.076, 16.931], [-4.445, 11.844, 16.862], [-2.373, 13.909, 19.775], [-4.346, 12.14, 19.437], [-2.376, 14.219, 17.17], [-0.363, 7.288, 16.738], [1.575, 9.567, 19.764], [-0.403, 7.809, 19.332], [1.636, 9.996, 17.176], [-0.299, 11.84, 16.865], [1.598, 13.896, 19.836], [-0.398, 12.141, 19.437], [1.602, 14.231, 17.249], [0.015, 0.017, 13.96], [-0.002, 2.896, 13.955], [-2.362, 1.394, 14.369], [-4.741, 0.014, 13.959], [-7.119, -1.452, 13.945], [-9.498, -2.912, 13.958], [0.012, 5.79, 13.894], [-2.361, 4.343, 13.936], [-4.724, 2.895, 13.948], [-7.113, 1.439, 13.95], [-9.499, 0.007, 13.96], [-2.369, 7.258, 13.886], [-4.738, 5.791, 13.898], [-7.106, 4.36, 13.953], [-9.499, 2.9, 13.935], [-11.086, 2.9, 11.626], [-11.086, -2.9, 11.626], [-1.584, 0.0, 11.626], [-3.959, -1.45, 11.626], [-6.335, 5.801, 11.626], [-8.71, 4.351, 11.626], [-11.086, 0.0, 11.626], [-1.584, 2.9, 11.626], [-3.959, 1.45, 11.626], [-6.335, 0.0, 11.626], [-8.71, -1.45, 11.626], [-1.584, 5.801, 11.626], [-3.959, 4.351, 11.626], [-6.335, 2.9, 11.626], [-8.71, 1.45, 11.626], [-10.294, 1.45, 9.325], [-10.294, 4.351, 9.325], [-0.792, 7.251, 9.325], [-3.168, 5.801, 9.325], [-5.543, 4.351, 9.325], [-7.919, 2.9, 9.325], [-10.294, -1.45, 9.325], [-0.792, 1.45, 9.325], [-3.168, 0.0, 9.325], [-5.543, -1.45, 9.325], [-7.919, -2.9, 9.325], [-0.792, 4.351, 9.325], [-3.168, 2.9, 9.325], [-5.543, 1.45, 9.325], [-7.919, 0.0, 9.325], [-9.502, 0.0, 7.0], [-9.502, 2.9, 7.0], [0.0, 5.801, 7.0], [-2.376, 4.351, 7.0], [-4.751, 2.9, 7.0], [-7.127, 1.45, 7.0], [-9.502, -2.9, 7.0], [0.0, 0.0, 7.0], [-2.376, 7.251, 7.0], [-4.751, 5.801, 7.0], [-7.127, 4.351, 7.0], [0.0, 2.9, 7.0], [-2.376, 1.45, 7.0], [-4.751, 0.0, 7.0], [-7.127, -1.45, 7.0]]}, "structure_after_dft": {"cell_A": [[0.0, 8.701, 0.0], [-11.878, -4.351, 0.0], [0.0, 0.0, 26.839]], "symbols": ["Sn", "Sn", "S", "S", "Sn", "Sn", "S", "S", "Sn", "Sn", "S", "S", "Sn", "Sn", "S", "S", "Sn", "Sn", "S", "S", "Sn", "Sn", "S", "S", "Al", "Al", "Al", "Al", "Al", "Al", "Al", "Al", "Al", "Al", "Al", "Al", "Al", "Al", "Al", "Al", "Al", "Al", "Al", "Al", "Al", "Al", "Al", "Al", "Al", "Al", "Al", "Al", "Al", "Al", "Al", "Al", "Al", "Al", "Al", "Al", "Al", "Al", "Al", "Al", "Al", "Al", "Al", "Al", "Al", "Al", "Al", "Al", "Al", "Al", "Al", "Al", "Al", "Al", "Al", "Al", "Al", "Al", "Al", "Al"], "positions_A": [[-8.256, 7.423, 16.966], [-6.309, 9.607, 19.898], [-8.28, 7.861, 19.561], [-6.358, 10.022, 17.316], [-8.333, 11.797, 16.983], [-6.297, 13.956, 19.919], [-8.286, 12.219, 19.58], [-6.287, 14.338, 17.342], [-4.328, 7.403, 16.913], [-2.352, 9.628, 19.832], [-4.32, 7.881, 19.487], [-2.347, 10.043, 17.22], [-4.38, 11.768, 16.957], [-2.345, 13.972, 19.869], [-4.318, 12.211, 19.523], [-2.33, 14.356, 17.284], [-0.341, 7.425, 16.947], [1.616, 9.609, 19.929], [-0.375, 7.882, 19.524], [1.65, 10.011, 17.346], [-0.316, 11.764, 16.967], [1.61, 13.945, 19.927], [-0.376, 12.207, 19.535], [1.596, 14.342, 17.357], [0.046, -0.012, 13.971], [0.038, 2.907, 13.979], [-2.328, 1.43, 14.018], [-4.704, -0.007, 13.974], [-7.094, -1.447, 13.926], [-9.463, -2.908, 13.943], [0.044, 5.797, 13.879], [-2.329, 4.356, 13.901], [-4.694, 2.905, 13.974], [-7.073, 1.442, 13.936], [-9.456, 0.008, 13.932], [-2.334, 7.249, 13.874], [-4.711, 5.796, 13.886], [-7.079, 4.352, 13.926], [-9.445, 2.899, 13.93], [-11.086, 2.9, 11.587], [-11.086, -2.9, 11.587], [-1.584, 0.0, 11.587], [-3.959, -1.45, 11.587], [-6.335, 5.801, 11.587], [-8.71, 4.351, 11.587], [-11.086, 0.0, 11.587], [-1.584, 2.9, 11.587], [-3.959, 1.45, 11.587], [-6.335, 0.0, 11.587], [-8.71, -1.45, 11.587], [-1.584, 5.801, 11.587], [-3.959, 4.351, 11.587], [-6.335, 2.9, 11.587], [-8.71, 1.45, 11.587], [-10.294, 1.45, 9.286], [-10.294, 4.351, 9.286], [-0.792, 7.251, 9.286], [-3.168, 5.801, 9.286], [-5.543, 4.351, 9.286], [-7.919, 2.9, 9.286], [-10.294, -1.45, 9.286], [-0.792, 1.45, 9.286], [-3.168, 0.0, 9.286], [-5.543, -1.45, 9.286], [-7.919, -2.9, 9.286], [-0.792, 4.351, 9.286], [-3.168, 2.9, 9.286], [-5.543, 1.45, 9.286], [-7.919, 0.0, 9.286], [-9.502, 0.0, 6.943], [-9.502, 2.9, 6.943], [0.0, 5.801, 6.943], [-2.376, 4.351, 6.943], [-4.751, 2.9, 6.943], [-7.127, 1.45, 6.943], [-9.502, -2.9, 6.943], [0.0, 0.0, 6.943], [-2.376, 7.251, 6.943], [-4.751, 5.801, 6.943], [-7.127, 4.351, 6.943], [0.0, 2.9, 6.943], [-2.376, 1.45, 6.943], [-4.751, 0.0, 6.943], [-7.127, -1.45, 6.943]]}}, {"contact_thickness": "5 planes", "contact_strains": [0.0284, -0.0274], "area_A2": 103.35, "weight": 0.5, "values": {"electron_barrier_eV": 0.854, "hole_barrier_eV": 1.284, "work_function_of_slab_underside_eV": 4.17, "vacuum_level_change_on_adding_sheet_eV": -0.176, "rigid_work_of_separation_J_per_m2": 0.521, "spacing_between_outer_planes_A": 3.034}, "largest_force_eV_per_A": 0.022, "structure_from_learned_potential": {"cell_A": [[0.0, 8.701, 0.0], [-11.878, -4.351, 0.0], [0.0, 0.0, 29.15]], "symbols": ["Sn", "Sn", "S", "S", "Sn", "Sn", "S", "S", "Sn", "Sn", "S", "S", "Sn", "Sn", "S", "S", "Sn", "Sn", "S", "S", "Sn", "Sn", "S", "S", "Al", "Al", "Al", "Al", "Al", "Al", "Al", "Al", "Al", "Al", "Al", "Al", "Al", "Al", "Al", "Al", "Al", "Al", "Al", "Al", "Al", "Al", "Al", "Al", "Al", "Al", "Al", "Al", "Al", "Al", "Al", "Al", "Al", "Al", "Al", "Al", "Al", "Al", "Al", "Al", "Al", "Al", "Al", "Al", "Al", "Al", "Al", "Al", "Al", "Al", "Al", "Al", "Al", "Al", "Al", "Al", "Al", "Al", "Al", "Al", "Al", "Al", "Al", "Al", "Al", "Al", "Al", "Al", "Al", "Al", "Al", "Al", "Al", "Al", "Al"], "positions_A": [[-8.29, 7.44, 19.159], [-6.332, 9.582, 22.089], [-8.301, 7.812, 21.774], [-6.382, 10.001, 19.503], [-8.332, 11.784, 19.148], [-6.349, 13.904, 22.15], [-8.329, 12.164, 21.763], [-6.342, 14.254, 19.566], [-4.386, 7.316, 19.066], [-2.375, 9.544, 21.932], [-4.346, 7.823, 21.66], [-2.38, 10.086, 19.243], [-4.449, 11.855, 19.173], [-2.376, 13.92, 22.086], [-4.349, 12.151, 21.748], [-2.379, 14.231, 19.482], [-0.367, 7.3, 19.052], [1.575, 9.578, 22.075], [-0.406, 7.821, 21.645], [1.633, 10.006, 19.488], [-0.301, 11.851, 19.175], [1.595, 13.907, 22.146], [-0.4, 12.152, 21.748], [1.597, 14.243, 19.56], [0.01, 0.017, 16.266], [-0.007, 2.895, 16.261], [-2.366, 1.394, 16.683], [-4.744, 0.015, 16.265], [-7.122, -1.451, 16.252], [-9.501, -2.911, 16.264], [0.009, 5.79, 16.201], [-2.365, 4.343, 16.241], [-4.728, 2.894, 16.255], [-7.118, 1.44, 16.254], [-9.503, 0.006, 16.264], [-2.372, 7.259, 16.194], [-4.742, 5.792, 16.205], [-7.109, 4.36, 16.258], [-9.503, 2.901, 16.243], [-11.086, 2.9, 13.937], [-11.086, -2.9, 13.937], [-1.584, 0.0, 13.937], [-3.959, -1.45, 13.937], [-6.335, 5.801, 13.937], [-8.71, 4.351, 13.937], [-11.086, 0.0, 13.937], [-1.584, 2.9, 13.937], [-3.959, 1.45, 13.937], [-6.335, 0.0, 13.937], [-8.71, -1.45, 13.937], [-1.584, 5.801, 13.937], [-3.959, 4.351, 13.937], [-6.335, 2.9, 13.937], [-8.71, 1.45, 13.937], [-10.294, 1.45, 11.633], [-10.294, 4.351, 11.633], [-0.792, 7.251, 11.633], [-3.168, 5.801, 11.633], [-5.543, 4.351, 11.633], [-7.919, 2.9, 11.633], [-10.294, -1.45, 11.633], [-0.792, 1.45, 11.633], [-3.168, 0.0, 11.633], [-5.543, -1.45, 11.633], [-7.919, -2.9, 11.633], [-0.792, 4.351, 11.633], [-3.168, 2.9, 11.633], [-5.543, 1.45, 11.633], [-7.919, 0.0, 11.633], [-9.502, 0.0, 9.327], [-9.502, 2.9, 9.327], [0.0, 5.801, 9.327], [-2.376, 4.351, 9.327], [-4.751, 2.9, 9.327], [-7.127, 1.45, 9.327], [-9.502, -2.9, 9.327], [0.0, 0.0, 9.327], [-2.376, 7.251, 9.327], [-4.751, 5.801, 9.327], [-7.127, 4.351, 9.327], [0.0, 2.9, 9.327], [-2.376, 1.45, 9.327], [-4.751, 0.0, 9.327], [-7.127, -1.45, 9.327], [-8.71, -1.45, 7.0], [-8.71, 1.45, 7.0], [-11.086, 0.0, 7.0], [-1.584, 2.9, 7.0], [-3.959, 1.45, 7.0], [-6.335, 0.0, 7.0], [-8.71, 4.351, 7.0], [-11.086, 2.9, 7.0], [-1.584, 5.801, 7.0], [-3.959, 4.351, 7.0], [-6.335, 2.9, 7.0], [-11.086, -2.9, 7.0], [-1.584, 0.0, 7.0], [-3.959, -1.45, 7.0], [-6.335, 5.801, 7.0]]}, "structure_after_dft": {"cell_A": [[0.0, 8.701, 0.0], [-11.878, -4.351, 0.0], [0.0, 0.0, 29.15]], "symbols": ["Sn", "Sn", "S", "S", "Sn", "Sn", "S", "S", "Sn", "Sn", "S", "S", "Sn", "Sn", "S", "S", "Sn", "Sn", "S", "S", "Sn", "Sn", "S", "S", "Al", "Al", "Al", "Al", "Al", "Al", "Al", "Al", "Al", "Al", "Al", "Al", "Al", "Al", "Al", "Al", "Al", "Al", "Al", "Al", "Al", "Al", "Al", "Al", "Al", "Al", "Al", "Al", "Al", "Al", "Al", "Al", "Al", "Al", "Al", "Al", "Al", "Al", "Al", "Al", "Al", "Al", "Al", "Al", "Al", "Al", "Al", "Al", "Al", "Al", "Al", "Al", "Al", "Al", "Al", "Al", "Al", "Al", "Al", "Al", "Al", "Al", "Al", "Al", "Al", "Al", "Al", "Al", "Al", "Al", "Al", "Al", "Al", "Al", "Al"], "positions_A": [[-8.275, 7.419, 19.298], [-6.333, 9.598, 22.229], [-8.302, 7.85, 21.885], [-6.375, 10.007, 19.654], [-8.348, 11.784, 19.307], [-6.321, 13.944, 22.243], [-8.312, 12.203, 21.898], [-6.309, 14.33, 19.676], [-4.355, 7.407, 19.257], [-2.372, 9.62, 22.169], [-4.342, 7.867, 21.831], [-2.37, 10.025, 19.57], [-4.395, 11.754, 19.289], [-2.368, 13.963, 22.192], [-4.342, 12.197, 21.851], [-2.362, 14.343, 19.616], [-0.374, 7.417, 19.271], [1.593, 9.597, 22.245], [-0.397, 7.866, 21.847], [1.629, 10.001, 19.67], [-0.344, 11.749, 19.291], [1.586, 13.939, 22.242], [-0.397, 12.196, 21.852], [1.573, 14.331, 19.678], [0.03, -0.003, 16.285], [0.021, 2.907, 16.286], [-2.348, 1.429, 16.299], [-4.724, -0.007, 16.287], [-7.11, -1.454, 16.242], [-9.486, -2.911, 16.252], [0.03, 5.792, 16.203], [-2.347, 4.37, 16.231], [-4.716, 2.91, 16.283], [-7.088, 1.435, 16.252], [-9.477, 0.012, 16.256], [-2.351, 7.244, 16.2], [-4.728, 5.794, 16.204], [-7.095, 4.368, 16.25], [-9.468, 2.899, 16.246], [-11.086, 2.9, 13.908], [-11.086, -2.9, 13.908], [-1.584, 0.0, 13.908], [-3.959, -1.45, 13.908], [-6.335, 5.801, 13.908], [-8.71, 4.351, 13.908], [-11.086, 0.0, 13.908], [-1.584, 2.9, 13.908], [-3.959, 1.45, 13.908], [-6.335, 0.0, 13.908], [-8.71, -1.45, 13.908], [-1.584, 5.801, 13.908], [-3.959, 4.351, 13.908], [-6.335, 2.9, 13.908], [-8.71, 1.45, 13.908], [-10.294, 1.45, 11.587], [-10.294, 4.351, 11.587], [-0.792, 7.251, 11.587], [-3.168, 5.801, 11.587], [-5.543, 4.351, 11.587], [-7.919, 2.9, 11.587], [-10.294, -1.45, 11.587], [-0.792, 1.45, 11.587], [-3.168, 0.0, 11.587], [-5.543, -1.45, 11.587], [-7.919, -2.9, 11.587], [-0.792, 4.351, 11.587], [-3.168, 2.9, 11.587], [-5.543, 1.45, 11.587], [-7.919, 0.0, 11.587], [-9.502, 0.0, 9.267], [-9.502, 2.9, 9.267], [0.0, 5.801, 9.267], [-2.376, 4.351, 9.267], [-4.751, 2.9, 9.267], [-7.127, 1.45, 9.267], [-9.502, -2.9, 9.267], [0.0, 0.0, 9.267], [-2.376, 7.251, 9.267], [-4.751, 5.801, 9.267], [-7.127, 4.351, 9.267], [0.0, 2.9, 9.267], [-2.376, 1.45, 9.267], [-4.751, 0.0, 9.267], [-7.127, -1.45, 9.267], [-8.71, -1.45, 6.924], [-8.71, 1.45, 6.924], [-11.086, 0.0, 6.924], [-1.584, 2.9, 6.924], [-3.959, 1.45, 6.924], [-6.335, 0.0, 6.924], [-8.71, 4.351, 6.924], [-11.086, 2.9, 6.924], [-1.584, 5.801, 6.924], [-3.959, 4.351, 6.924], [-6.335, 2.9, 6.924], [-11.086, -2.9, 6.924], [-1.584, 0.0, 6.924], [-3.959, -1.45, 6.924], [-6.335, 5.801, 6.924]]}}], "run_times": ["starting structure from the learned potential PET-MAD, 2 runs (84 to 99 atoms): 67 to 69 s each on 16 vCPUs (AMD EPYC, Intel Xeon).", "r²SCAN+rVV10 relaxation in our DFT code (84 atoms): 419 s on 16 vCPUs (AMD EPYC).", "r²SCAN+rVV10 single point in our DFT code, 2 runs (84 to 99 atoms): 75 to 76 s each on 60 vCPUs (AMD EPYC, Intel Xeon).", "r²SCAN+rVV10 single points on the whole and its two parts in our DFT code (84 atoms): 80 s on 16 vCPUs (AMD EPYC).", "r²SCAN+rVV10 relaxation in our DFT code (99 atoms): 449 s on 60 vCPUs (Intel Xeon).", "r²SCAN+rVV10 single points on the whole and its two parts in our DFT code (99 atoms): 73 s on 60 vCPUs (AMD EPYC)."]}